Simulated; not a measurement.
{"formula": "Ni3Rh", "space_group": "C2/m", "property": "orbital make-up of the electronic states", "method": {"name": "r²SCAN, with Löwdin's projections of the states", "program": "our DFT code", "known_error": "In our tests on 61 crystals, our DFT code and VASP agreed within 0.05 eV on a centre and 1 point on a share nine times in ten, but another choice of orbitals often changes a share by 10 to 60% of itself, and typically moves a centre by 0.1 eV, or by 0.3 for an early metal's d and 0.7 for a metal's p."}, "notes": ["Our DFT code projects the states on free atoms' orbitals, made orthogonal by Löwdin's method, and our own script averages over energy, so counts and shares are approximate.", "A shell's centre is the mean energy of the middle 80% of its filled states, over all its element's atoms, and its marks are the means around their 10% and 90% points. Its count includes its share of the bonds, so a formally empty shell has one too.", "Energies are from the Fermi level, and states are counted down to −12 eV. A shell may have gaps between its marks, so its centre is a mean and needn't be a level. Weight in a distant band can pull a mark far out, and the centre too.", "Densities of states are of both spins, and are converged to about 5%, except beside narrow peaks and in dips. Those at the Fermi level are averaged over about 0.1 eV, so beside a steep edge they take in its tail.", "The rest of the states lies in shells that aren't named, such as most elements' outer s, or in no orbital, as between the atoms. Most metals' empty p shells aren't projected on, so their neighbours' counts and shares take in part of that weight.", "The remaining notes are on the crystal's structure and ground state.", "r²SCAN can give a metal moments that are too large, or that the real one lacks, and can choose the wrong order."], "caution": "The crystal's structure or ground state is in some doubt; see the notes after the results.", "structure": {"cell": {"a": 8.384, "b": 2.563, "c": 4.367, "beta": 100.49}, "sites": [["Ni", "2a", 0, 0, 0], ["Ni", "4i", 0.252, 0, 0.7569], ["Rh", "2d", 0, 0.5, 0.5]], "relaxed_in": "r²SCAN", "starting_structure": "a calculated one from the Alexandria database"}, "values": {"filled_shells": {"Ni 3d": {"electrons_per_atom": 8.8, "centre_eV": -2.27, "lower_mark_eV": -4.3, "upper_mark_eV": -0.7}, "Rh 4d": {"electrons_per_atom": 8.3, "centre_eV": -3.2, "lower_mark_eV": -5.4, "upper_mark_eV": -0.7}}, "states_at_the_fermi_level_per_eV_per_atom": 1.02, "mean_states_per_eV_per_atom_in_ranges_from_the_fermi_level": {"−1.5 to 0 eV": 1.73, "−0.3 to 0 eV": 1.03, "0 to 0.3 eV": 1.01, "0 to 1.5 eV": 0.75}, "shares_at_the_fermi_level_percent": {"Ni 3d": 75, "Rh 4d": 18, "the rest": 7}, "states_at_the_fermi_level_per_eV_per_atom_of_its_element": {"Ni 3d": 1.01, "Rh 4d": 0.74}}, "ground_state": {"method": "r²SCAN", "program": "our DFT code", "energy_above_hull_meV_per_atom": 17, "magnetic_order": "ferromagnetic"}, "notes_on_the_results": {"notes": ["Within 1.5 eV of the Fermi level the density of states, per eV and atom and averaged over about 0.1 eV, is highest (2.58) at −1.35 eV. Within 1.5 eV of the Fermi level it is lowest (0.30) at the upper end of that range.", "The remaining notes are on the crystal's structure and ground state.", "Another structure of this formula, one built by analogy with a form of RhPt₃, in space group I4/mmm, lies 15 meV per atom below the crystal.", "The ground state leaves out spin–orbit coupling, which is strong on Rh, and can change or remove the moments, and with them the order and any gap."]}, "run_times": {"this_property": ["Our DFT code, r²SCAN single point with density of states (4 atoms, 1,568 k-points, 10,935-point k-mesh for the density of states, spin-polarised): 77 s on 16 vCPUs (Intel Xeon)."]}}